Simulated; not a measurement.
{"formula": "CaS", "space_group": "Fm-3m", "property": "point defect", "of": {"defect": "interstitial S"}, "method": {"name": "r²SCAN supercell at one k-point, searched from several starting structures in PBEsol, corrected for its size, and set against HSE06's band edges", "program": "VASP 6.6.1, with our DFT code for the band edges and the permittivity, and pydefect 0.10.1 for the correction", "known_error": "This sort of defect wasn't checked systematically, but donors' levels deeper than 0.1 eV were 0.4 eV from measured ones on average, and anion vacancies' 0.6 eV; formation energies were 0.5 eV off for Schottky and Frenkel pairs, nearly all in halides, and a like calculation of neutral oxygen vacancies was 0.8 eV off."}, "notes": ["Each charge's spin was chosen at a k-point that splits degenerate levels, and in PBEsol unless another came close there, so a higher one may be the true one. Only the nearest neighbours are listed, so longer bonds may be left out. HSE06 often makes so wide a gap too narrow, by a few tenths of an eV or, in the widest, by over 2 eV, so levels may lie further from one edge or both than is given, and one just inside the true gap may be missed. The edges' error also passes into the formation energies of charged states, and of those with a shallow or localised carrier.", "The remaining notes are on the crystal's structure and ground state.", "The gap in r²SCAN is typically 20 to 30% too narrow, by our tests."], "structure": {"cell": {"a": 5.696}, "sites": [["Ca", "4a", 0, 0, 0], ["S", "4b", 0.5, 0.5, 0.5]], "relaxed_in": "r²SCAN", "starting_structure": "a measured one from the Crystallography Open Database"}, "values": {"host_band_gap_eV": 3.42, "stable_charges": [1, 0], "transition_levels": [{"charges": "+1/0", "above_valence_band_eV": 0.47, "below_conduction_band_eV": 2.95}], "formation_energy_with_fermi_level_at_valence_band_top_eV": {"+2": 1.76, "+1": 1.65, "0": 2.11, "-1": 5.99, "-2": 9.08}, "formation_energy_with_fermi_level_in_mid_gap_eV": 2.11, "growth_for_these_energies": {"favours_the_defect": "most", "chemical_potentials_from_elements_at_0_K_eV": {"S": 0.0}, "in_equilibrium_with": ["elemental S"]}, "opposite_growth": {"chemical_potentials_from_elements_at_0_K_eV": {"S": -4.92}, "in_equilibrium_with": ["elemental Ca"], "adds_to_formation_energy_eV": 4.92}, "unpaired_electrons": {"+1": 1, "0": 0}, "capture_of_a_carrier": {"charge_before": 1, "captures": "electron", "zero_phonon_line_eV": 2.95, "relaxation_energy_eV": 0.48, "mean_phonon_energy_meV": 38, "huang_rhys_factor": 12.7, "classical_barrier_to_nonradiative_capture_eV": 3.16, "emission_peak_if_radiative_eV": 2.46, "emission_width_at_300_K_eV": 0.4}}, "ground_state": {"method": "r²SCAN", "program": "our DFT code", "energy_above_hull_meV_per_atom": 0, "magnetic_order": "none"}, "notes_on_the_results": {"notes": ["Charges from +2 to −2 were calculated, in a supercell of 54 atoms whose images lie 12.1 Å apart. There, at one mean-value k-point, away from Γ, VASP relaxed 13 defect structures with PBEsol, and then, with r²SCAN, the best at each charge that the defect held. A relaxation stops, often at its first step in the second functional, once it is predicted to gain under 4 meV more in the first or 8 meV in the second, and that gain is counted. One that runs out of steps may have up to 50 meV left. The size correction (after Kumagai and Oba) uses a static permittivity of 10.8.", "Aligned by the mean electrostatic potential, HSE06's valence-band top lies 0.39 eV below r²SCAN's, and its conduction-band bottom 0.22 eV above r²SCAN's, whose gap is 2.81 eV with the supercell's settings. Unless it is said below, a deep level stays put while those edges move, so its depth changes by that edge's shift.", "No negative state was found to be stable in the gap (though the crossing (0/−2) lies only 0.07 eV inside the conduction band).", "At a charge of 0, it has 1 S at 2.07 Å, and one S atom has moved 1.0 Å away from it. At a charge of +1, with one unpaired electron and 63% of the atoms' spin on two S, it has 1 S at 2.00 Å, and one S atom has moved 1.0 Å away from it.", "At a charge of +2 it or the atoms near it can rearrange, but the best such structure that was found misses being stable by 0.12 eV where it comes nearest: it has 3 S at 2.25 to 2.38 Å and 1 Ca at 2.53 Å, and one Ca atom has moved 0.8 Å away from it.", "At a charge of +1 the defect can capture an electron from the conduction-band bottom, which frees 2.95 eV. The atoms then move, by 1.7 amu^½ Å in mass-weighted distance, and give 0.48 eV to phonons, so the emission peaks at 2.46 eV. Of that relaxation, 0.23 eV is the correction for the cell's size, mostly for the ions' polarisation beyond it. The motion and its forces are only those within the cell. By the forces that set off that motion, the phonons' mean energy is 38 meV, and so the Huang–Rhys factor is 13. That makes the band 0.32 eV wide at half its height in the cold, and 0.40 eV at 300 K. The two states' parabolas cross 3.2 eV up, which is the classical barrier to capture without light. Any error in HSE06's gap passes into these energies. Stiff modes rule the phonons' mean energy, so the Huang–Rhys factor is a lower bound. In our tests in GaN, this method's emission peaks were 0.15 to 0.9 eV too low."]}, "run_times": {"this_property": ["Our DFT code, r²SCAN single point (2 atoms, 6×6×6 k-mesh): 4 s on 4 vCPUs (AMD EPYC).", "Our DFT code, HSE06 single point (2 atoms, 6×6×6 k-mesh): 4 s on 16 vCPUs (AMD EPYC).", "Our DFT code, r²SCAN single point with band energies (2 atoms, 7×7×7 k-mesh, bands at 4 k-points): 4 s on 4 vCPUs (AMD EPYC).", "Our DFT code, r²SCAN DFPT Γ-point phonons, permittivity and Born charges with their ground state (2 atoms, 6×6×6 k-mesh, further k-points of its own for the field's response): 8 s on 4 vCPUs (AMD EPYC).", "pydefect, finite-size charge corrections, 21 runs: 1 to 3 s each on 4 vCPUs (AMD EPYC), summing to 44 s.", "Its runs, timed or not, include those on the perfect crystal, and any on an element, but not those behind its hull of competing phases."]}}